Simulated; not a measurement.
{"property": "migration barrier of a dopant or an impurity", "host": "SnO", "host_structure": "tetragonal", "guest": "Zr", "defect": "interstitial Zr", "charge": 2, "unpaired_electrons": 0, "choice_of_charge": "A rough first look in r²SCAN tried the charges +4, +3 and +2. This one was taken as the lowest of those over part of the gap. It needn't be the stable one at a given Fermi level.", "definition": "The highest point of the lowest path that was found on which the guest can travel without end in at least one direction, counted from the defect's lowest form (a form is a relaxed local minimum), at a fixed charge and spin. As for diffusion in equilibrium, the path needn't pass through that form, though a guest that starts there has to get out of it first. The guest may take a host atom's site while that atom stays beside it (within 3.3 Å for the lowest form, unless the path has a lower one, and about 4.7 Å on the way, or 0.3 Å more in the larger cell). It leaves out the energy to form the defect, and any trapping at others.", "method": "Plane-wave PAW DFT in our DFT code, on the host's r²SCAN lattice, with the supercell fixed and all atoms free. Forms were relaxed from many starts and joined by climbing-image elastic bands, in r²SCAN at 420 eV, in 64 sites with one mean-value k-point. The search then went on from its low forms and hops in 216 sites with one mean-value k-point. In all it took 423 relaxations and 363 bands in r²SCAN. r²SCAN's barrier is from single points on the deciding structures, at 520 eV with 2×2×2 k-points. HSE06's adds to each of those the change from r²SCAN to HSE06 in the 64-site cell, where both relaxed the forms and the bands. HSE06 had no search of its own. The barrier has no spin polarisation. Single points at 420 eV, with the searches' k-points, then tested the lowest form and the highest saddle against r²SCAN's triplet and, if that lay under 2.5 eV above, against a start with opposite spins. Warnings about magnetism can come from those. A charged cell has a uniform background, and no correction, which would nearly cancel in a barrier. There is no zero-point, thermal, spin–orbit or added dispersion term.", "known_errors": "Against measured barriers of interstitials, r²SCAN missed 13 in covalent semiconductors, mostly silicon, by 0.11 eV on average (at worst 0.75 too low); 5 of H, Li and He in TiO₂, SnO₂ and In₂O₃ by 0.42 eV on average (at worst 1.15 too low); and 10 loosely measured ones, most in nitrides, by 0.43 eV on average (at worst 1.15 too low). HSE06 did about as well. None was of a halogen or in HfO₂, ZrO₂ or Al₂O₃, and a measured barrier can include trapping or be along a harder direction. The search can miss a lower form or path. A second one, with other random starts and twice the effort, moved 3 of 97 barriers by over 0.1 eV. VASP, on the same structures, came within 0.02 eV of 18 r²SCAN barriers of closed-shell defects in hosts with a gap, on average, and 0.11 at worst.", "doubts": ["Some of these results are doubtful; see the notes after them."], "migration_barrier_eV": {"r2SCAN": 1.93, "HSE06": 1.92}, "r2SCAN_barrier_is_for_travel": "within the (0 0 1) plane", "directions": {"about": "These are r²SCAN's as relaxed, and those by extent count from form A. Directions and planes are in the conventional cell, and stand for their equivalents, which together may span more dimensions than one path does. All but the lowest had a lighter search, and so are upper bounds.", "r2SCAN_barriers_by_extent_of_travel_eV": {"within the (0 0 1) plane": 1.93}}, "path": {"about": "Structures and energies here are r²SCAN's as relaxed, before the final single points, and energies count from form A. A letter stands for all of a form's copies by symmetry, and a hop may be taken either way. Up to five of the lowest forms are listed, with those on the path. Other atoms than those named may lie well off their sites.", "forms": {"A": {"r2SCAN_energy_eV": 0.0, "is": "Zr between the sites, with a displaced Sn atom 2.9 Å from it. Nearest to the guest are 4 O at 2.03 to 2.04 Å."}, "B": {"r2SCAN_energy_eV": 0.24, "is": "Zr 1.0 Å from a site of Sn, with a displaced Sn atom 2.8 Å from it. Nearest to the guest are 4 O at 1.99 to 2.06 Å."}, "C": {"r2SCAN_energy_eV": 0.24, "is": "Zr 0.8 Å from a site of Sn, with a displaced Sn atom 2.9 Å from it. Nearest to the guest are 4 O at 2.05 to 2.06 Å."}, "D": {"r2SCAN_energy_eV": 0.31, "is": "Zr 0.4 Å from a site of Sn, with a displaced Sn atom 3.2 Å from it. Nearest to the guest are 5 O at 2.02 to 2.18 Å."}, "E": {"r2SCAN_energy_eV": 0.47, "is": "Zr on a site of Sn, with a displaced Sn atom 3.0 Å from it. Nearest to the guest are 4 O at 2.00 to 2.13 Å."}, "F": {"r2SCAN_energy_eV": 0.84, "is": "Zr between the sites. Nearest to the guest are 5 O at 2.05 to 2.20 Å."}, "G": {"r2SCAN_energy_eV": 1.01, "is": "Zr between the sites, with a displaced O atom 1.9 Å from it, and a host atom on another element's site. Nearest to the guest are 5 O at 1.95 to 2.25 Å."}, "H": {"r2SCAN_energy_eV": 1.04, "is": "Zr between the sites. Nearest to the guest are 5 O at 2.07 to 2.21 Å."}, "I": {"r2SCAN_energy_eV": 1.27, "is": "Zr between the sites, with a displaced O atom 2.0 Å from it. Nearest to the guest are 5 O at 1.99 to 2.11 Å."}, "J": {"r2SCAN_energy_eV": 1.65, "is": "Zr between the sites, with a displaced Sn atom 2.9 Å from it. Nearest to the guest are 4 O at 1.94 to 2.25 Å."}, "K": {"r2SCAN_energy_eV": 1.67, "is": "Zr between the sites, with a displaced O atom 1.9 Å from it. Nearest to the guest are 5 O at 1.95 to 2.31 Å."}, "L": {"r2SCAN_energy_eV": 1.74, "is": "Zr between the sites. Nearest to the guest are 4 O at 1.94 to 2.20 Å."}}, "hops": [{"hop": 1, "between": ["A", "F"], "largest_moves": "O by 2.1 Å and O by 2.0 Å", "r2SCAN_energies_along_it_eV": [0.0, 0.0, 0.04, 0.26, 0.44, 0.79, 1.13, 0.84]}, {"hop": 2, "between": ["H", "F"], "largest_moves": "O by 1.5 Å", "r2SCAN_energies_along_it_eV": [1.04, 1.13, 1.11, 0.89, 0.84]}, {"hop": 3, "between": ["K", "H"], "largest_moves": "O by 2.1 Å and O by 1.9 Å", "r2SCAN_energies_along_it_eV": [1.67, 1.75, 1.68, 1.62, 1.59, 1.38, 1.18, 1.04]}, {"hop": 4, "between": ["G", "K"], "largest_moves": "Sn by 2.0 Å, O by 1.5 Å, O by 1.3 Å, O by 1.2 Å, Sn by 1.0 Å and Zr by 0.8 Å", "r2SCAN_energies_along_it_eV": [1.01, 1.11, 1.29, 1.44, 1.59, 1.54, 1.81, 1.66]}, {"hop": 5, "between": ["I", "G"], "largest_moves": "Sn by 2.0 Å and Zr by 0.8 Å", "r2SCAN_energies_along_it_eV": [1.27, 1.32, 1.41, 1.45, 1.34, 1.22, 1.09, 1.01]}, {"hop": 6, "between": ["L", "I"], "largest_moves": "O by 2.8 Å, O by 1.3 Å, Sn by 1.2 Å and Zr by 1.1 Å", "r2SCAN_energies_along_it_eV": [1.74, 1.8, 1.93, 1.89, 1.84, 1.52, 1.3, 1.27], "is_the_highest": true}, {"hop": 7, "between": ["L", "J"], "largest_moves": "O by 1.1 Å", "r2SCAN_energies_along_it_eV": [1.75, 1.77, 1.71, 1.67, 1.65]}, {"hop": 8, "between": ["J", "C"], "largest_moves": "O by 1.9 Å, Zr by 1.6 Å and Sn by 1.0 Å", "r2SCAN_energies_along_it_eV": [1.65, 1.85, 1.82, 1.7, 1.19, 0.59, 0.24, 0.24]}, {"hop": 9, "between": ["C", "B"], "largest_moves": "Sn by 1.7 Å", "r2SCAN_energies_along_it_eV": [0.24, 0.27, 0.37, 0.55, 0.41, 0.27, 0.24]}], "a_sequence_of_hops_that_repeats": [1, 2, 3, 4, 5, 6, 7, 8, 9, 9, 8, 7, 6, 5, 4, 3, 2, 1], "at_the_highest_saddle": "Nearest to the guest are 3 O at 1.97 to 2.01 Å and 1 O at 2.23 Å."}, "other_spins_with_energies_over_this_lowest_form": [{"unpaired_electrons": 2, "lowest_form_eV": {"r2SCAN_in_the_smaller_cell": 0.49}, "top_of_its_path_eV": {"r2SCAN_in_the_smaller_cell": 1.76}}], "r2SCAN_as_relaxed_by_sites_in_the_supercell_eV": {"64": 1.66, "216": 1.93, "64, for the larger cell's form and saddle": 1.84}, "structures": {"about": "The cells are the host's r²SCAN ones. The atoms are those within 4.5 Å of the guest, in Å from it, as r²SCAN relaxed them. The saddle needn't lie beside the lowest form.", "space_group": "P4/nmm (129)", "conventional_cell_ang": [[3.808, 0.0, 0.0], [0.0, 3.808, 0.0], [0.0, 0.0, 4.94]], "supercell_ang": [[-11.423, 11.423, 0.0], [-11.423, -11.423, 0.0], [11.423, 0.0, 14.819]], "lowest_form": ["Zr 0.00 0.00 0.00", "O -2.02 0.19 -0.19", "O -0.17 -2.02 -0.20", "O 0.20 2.02 -0.16", "O 2.03 -0.18 -0.17", "Sn -0.01 -0.02 2.87", "Sn -2.13 -2.17 -1.22", "Sn 2.18 -2.13 -1.20", "Sn -2.16 2.15 -1.21", "Sn 2.15 2.17 -1.19", "Sn 0.01 0.01 -3.60", "Sn -0.05 -3.76 1.20", "Sn -3.76 0.06 1.19", "Sn 0.06 3.78 1.21", "Sn 3.78 -0.05 1.22", "O -3.76 -1.88 0.17", "O -1.88 3.77 0.18", "O 1.90 -3.76 0.19", "O 3.78 1.90 0.20", "O -2.01 -3.89 0.04", "O -3.90 2.03 0.06", "O 3.91 -2.02 0.07", "O 2.03 3.91 0.08"], "highest_saddle": ["Zr 0.00 0.00 0.00", "O 1.91 0.17 -0.46", "O -1.71 -0.74 -0.72", "O -0.23 1.76 -0.94", "O 0.50 -2.06 -0.71", "Sn -1.84 2.24 0.42", "Sn 1.12 -1.07 -2.68", "Sn 0.58 -0.46 3.02", "Sn -1.50 -2.73 0.23", "Sn 3.02 1.55 0.51", "Sn 2.61 -2.35 0.09", "O -3.41 1.38 -0.98", "O 2.87 -1.70 -1.93", "Sn 0.78 3.14 -2.16", "Sn -3.30 -0.58 -2.02", "O 2.54 3.05 -0.94", "O -1.34 -0.50 4.06", "Sn 0.63 3.17 2.92", "Sn -3.22 -0.56 2.89", "O -3.31 -2.75 -0.96", "O 0.61 1.34 4.17"]}, "notes_on_the_results": {"doubts": ["In r²SCAN a form with the displaced host atom further from the guest, or the host further rearranged, lies up to 0.6 eV below the lowest compact form. It isn't the zero here, so the barrier may be too low by that much, or the defect may break up before it travels.", "The lowest form's or the saddle's largest moves, in the smaller cell and then in HSE06, add up to over 0.8 Å, so HSE06's value is less sure."]}, "warnings_in_any_run_including_those_set_aside": {"cutoff_below_recommended": "The cutoff of 420 eV is below the recommended 500 eV.", "changed_orbitals": "An atom's p, d or f electrons moved to other orbitals or atoms between two SCF runs.", "lost_moment": "An atom or the cell lost its initial magnetic moment.", "barrier_in_doubt": "The path is highest at an end point, so it has no barrier, to the accuracy of force_tolerance.", "neb_end_point": "The first end point has a residual force of 0.402 eV/Å, so the barrier from this end point is underestimated.", "neb_electronic_states": "The barrier may be based on energies from two different electronic states.", "changed_spin": "The magnetic moment of an atom or the cell changed by 0.1 Bohr magnetons between two SCF runs.", "gap_may_close": "At image 3: The band gap may be spurious or overestimated because this calculation uses exact exchange with too few k-points."}, "run_times": ["a first look at one charge, with several r²SCAN relaxations side by side, in our DFT code (65 atoms): 311 s on 16 vCPUs (AMD EPYC).", "a stretch of the search, which is many r²SCAN relaxations and elastic bands, in our DFT code, 30 runs (65 to 217 atoms): 140 to 8,812 s each on 16 vCPUs (AMD EPYC, Intel Xeon).", "r²SCAN single point, in our DFT code, 6 runs (65 atoms): 10 to 24 s each on 16 vCPUs (AMD EPYC, Intel Xeon).", "r²SCAN single point, at the higher cutoff and on the finer mesh, in our DFT code, 5 runs (217 atoms): 291 to 372 s each on 16 vCPUs (AMD EPYC).", "relaxations in r²SCAN and then in HSE06, in our DFT code (65 atoms): 79 s on 16 vCPUs (AMD EPYC).", "elastic bands in r²SCAN and then in HSE06, with their ends' relaxations, in our DFT code, 4 runs (65 atoms): 631 to 910 s each on 16 vCPUs (AMD EPYC, Intel Xeon).", "HSE06 single point, in our DFT code (65 atoms): 65 s on 16 vCPUs (AMD EPYC).", "r²SCAN single points that test a closed shell against spin-polarised states, in our DFT code (217 atoms): 612 s on 16 vCPUs (AMD EPYC).", "r²SCAN and HSE06 single points that test a closed shell against spin-polarised states, in our DFT code, 2 runs (65 atoms): 300 to 330 s each on 16 vCPUs (AMD EPYC)."]}